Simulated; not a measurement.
{"formula": "Ba2GaSnP", "space_group": "P2_1/m", "property": "Seebeck coefficient against doping and temperature", "of": {"carriers": "holes"}, "method": {"name": "Boltzmann equation at a constant relaxation time, on r²SCAN's bands with spin–orbit coupling and without rVV10", "program": "The DFT code and BoltzTraP2 26.3.1", "known_error": "In our tests on six undoped semimetals at 300 K, it had the wrong sign in four, and missed the measured coefficients by 9 to 177 μV/K. In later tests with the DFT code on ScAs and WSi₂, whose bands overlap by over 1 eV, it had the right signs, and missed their small coefficients by up to 7 μV/K. In our tests on 18 doped crystals with gaps under 1 eV in r²SCAN, it missed 76 measured coefficients by 24 μV/K in the median, and nine in ten by under 100. Our checks add no k-points between the lines that a note describes, so a value can occasionally be off by several times what they show, above all where many bands cross near an edge, as in a supercell."}, "notes": ["The undoped values hang on the gap, and the coefficient above all on the assumption that electrons and holes have the same relaxation time.", "Each mass is that of one parabolic band with as many holes and the same conductivity or Seebeck coefficient. Those are of the holes alone, and count the undoped crystal's own among them.", "While one sign of carrier conducts, the coefficient depends on how the relaxation time changes with energy, and not on its length. The second set of values has scattering in proportion to the density of states, which in doped crystals missed measurements by more, nearly always falling short, and sometimes had the wrong sign.", "Doping only moves the Fermi level in the static crystal's bands, which is crude at 10²¹ per cm³. Phonon drag and polarons are left out, and whether the crystal can be so doped or so heated isn't calculated."], "caution": "Some of these results are doubtful; see the notes after them.", "structure": {"cell": {"a": 7.852, "b": 4.573, "c": 10.045, "beta": 107.56}, "sites": [["Ba", "2e", 0.1965, 0.25, 0.3975], ["Ba", "2e", 0.233, 0.25, 0.9675], ["Ga", "2e", 0.5208, 0.25, 0.7411], ["Sn", "2e", 0.6711, 0.25, 0.3001], ["P", "2e", 0.8254, 0.25, 0.8263]], "relaxed_in": "r²SCAN+rVV10", "starting_structure": "a calculated one from the Alexandria database"}, "values": {"net_doping_per_cm3": [1e+18, 1e+19, 1e+20, 1e+21], "seebeck_coefficient_microvolt_per_K": {"300 K": [50, 116, 70, 17], "600 K": [39, 58, 107, 30], "900 K": [28, 35, 86, 48]}, "seebeck_coefficient_with_scattering_by_density_of_states_microvolt_per_K": {"300 K": [135, 117, 26, -77], "600 K": [101, 99, 61, -62], "900 K": [83, 83, 69, -41]}, "seebeck_coefficient_by_axis_microvolt_per_K": {"best conducting": {"300 K": [108, 141, 71, 16], "600 K": [89, 102, 115, 29], "900 K": [70, 76, 107, 45]}, "second": {"300 K": [-137, 34, 68, -1], "600 K": [-111, -77, 89, 15], "900 K": [-94, -82, 27, 42]}, "third": {"300 K": [-48, -37, 37, 116], "600 K": [-96, -99, -30, 147], "900 K": [-116, -118, -121, 152]}}, "conductivity_over_relaxation_time_1e18_per_ohm_m_s": {"300 K": [1.3, 1.8, 10, 39], "600 K": [4.8, 5.0, 9.9, 37], "900 K": [9.0, 9.1, 11, 33]}, "conductivity_over_relaxation_time_by_axis_1e18_per_ohm_m_s": {"best conducting": {"300 K": [3.0, 4.3, 26, 110], "600 K": [11, 11, 25, 98], "900 K": [20, 21, 28, 86]}, "second": {"300 K": [0.75, 0.76, 3.8, 8.8], "600 K": [2.6, 2.5, 3.7, 9.9], "900 K": [4.5, 4.4, 4.5, 9.8]}, "third": {"300 K": [0.31, 0.31, 0.91, 2.8], "600 K": [1.1, 1.1, 0.94, 2.8], "900 K": [2.1, 2.1, 1.7, 2.9]}}, "undoped_seebeck_coefficient_microvolt_per_K": {"300 K": 39, "600 K": 36, "900 K": 27}, "undoped_seebeck_coefficient_with_scattering_by_density_of_states_microvolt_per_K": {"300 K": 136, "600 K": 101, "900 K": 83}, "undoped_seebeck_coefficient_by_axis_microvolt_per_K": {"best conducting": {"300 K": 101, "600 K": 87, "900 K": 69}, "second": {"300 K": -155, "600 K": -114, "900 K": -96}, "third": {"300 K": -50, "600 K": -96, "900 K": -116}}, "undoped_conductivity_over_relaxation_time_1e18_per_ohm_m_s": {"300 K": 1.3, "600 K": 4.8, "900 K": 9.0}, "undoped_conductivity_over_relaxation_time_by_axis_1e18_per_ohm_m_s": {"best conducting": {"300 K": 2.9, "600 K": 11, "900 K": 20}, "second": {"300 K": 0.77, "600 K": 2.6, "900 K": 4.5}, "third": {"300 K": 0.31, "600 K": 1.1, "900 K": 2.2}}, "undoped_carriers_of_each_sign_per_cm3": {"300 K": 7.5e+18, "600 K": 3.2e+19, "900 K": 7.5e+19}, "fermi_level_below_the_valence_band_top_eV": {"300 K": [0.01, 0.03, 0.15, 0.47], "600 K": [0.04, 0.05, 0.14, 0.44], "900 K": [0.06, 0.06, 0.12, 0.39]}, "conductivity_mass_in_electron_masses": {"300 K": [0.23, 0.24, 0.28, 0.72], "600 K": [0.27, 0.28, 0.31, 0.77], "900 K": [0.35, 0.35, 0.38, 0.86]}, "seebeck_mass_in_electron_masses": {"300 K": [0.44, 0.45, 0.52, 0.58], "600 K": [0.49, 0.49, 0.51, 0.51], "900 K": [0.52, 0.52, 0.53, 0.55]}, "highest_power_factor_over_relaxation_time_1e10_W_per_m_K2_s": {"300 K": 5.2, "600 K": 12, "900 K": 14}, "doping_at_that_power_factor_per_cm3": {"300 K": 5e+19, "600 K": 1e+20, "900 K": 3e+20}, "seebeck_coefficient_at_that_power_factor_microvolt_per_K": {"300 K": 93, "600 K": 98, "900 K": 88}, "with_a_coefficient_of_at_least_100_microvolt_per_K": {"highest_power_factor_over_relaxation_time_1e10_W_per_m_K2_s": {"300 K": 5.2, "600 K": 12}, "doping_at_that_power_factor_per_cm3": {"300 K": 4e+19, "600 K": 1e+20}, "seebeck_coefficient_at_that_power_factor_microvolt_per_K": {"300 K": 101, "600 K": 101}}, "gap_of_these_bands_eV": 0.04}, "ground_state": {"method": "r²SCAN+rVV10", "program": "dft", "energy_above_hull_meV_per_atom": 10, "magnetic_order": "none"}, "notes_on_the_results": {"notes": ["The undoped crystal's own electrons and holes change the coefficient by 10 μV/K or more up to 10¹⁹ per cm³ at 300 K, up to 10²⁰ at 600 K and up to 10²⁰ at 900 K, and the second set's often at heavier doping and lower temperature too. Those values hang on the gap, and on giving electrons and holes the same relaxation time. r²SCAN usually makes a gap too narrow. HSE06 gives these bands a gap of 0.25 eV.", "The bands have a gap of 0.04 eV, against a gap or overlap of under 0.05 eV without spin–orbit coupling. A narrow gap or an overlap can change much with the method, and these results with it.", "Within 0.3 eV of their top, the valence bands have maxima at Γ (one valley).", "The sums count the calculated bands' states within 1.2 eV of the band edges, with BoltzTraP2's limit on the Fermi function's argument (fd._FD_XMAX) set to 60. For the second set, our script finds the mean squared velocity at each energy in bins of 0.005 meV, on up to eight randomly shifted k-meshes.", "BoltzTraP2 interpolated the bands from 1,175 k-points that symmetry leaves distinct, and misses further points near the edges by about 1 meV. The crystal's lattice planes lie up to 9.6 Å apart, so each k-point near a band edge was put on a line of 12 across the zone, at right angles to those planes. As a check, the sums were repeated with lines of half as many, and with a Fourier series that is smoother from one line to the next, and on a coarser mesh of the interpolated bands, each time with other random shifts. That changes the given tables of Seebeck coefficients and conductivities by 3% or less, with a coefficient's size taken as at least 86 μV/K and at most 500.", "If the real crystal has a gap, even HSE06 may leave it too narrow or closed, since the structure was relaxed without one, which can move the bonds that set it.", "The values without an axis are for grains of all orientations side by side. In so low a symmetry the axes are the conductivity's principal ones, which are found anew at each doping and temperature. It can conduct under 5% as well along the third as it does at best, so the coefficient there is of little use, and a few carriers of the other sign can set it.", "The highest power factor is sought among the dopings of 10¹⁷ to 10²¹ per cm³ that give the coefficient the carriers' own sign, and leave the Fermi level within 0.5 eV of the gap. At 300, 600 and 900 K its coefficient is under 100 μV/K in size, so the carriers' own conduction of heat would leave a poor thermoelectric.", "The remaining notes are on the crystal's structure and ground state.", "The ground state's bands, in r²SCAN+rVV10, touch or overlap only slightly, and that functional can close a real gap."]}, "run_times": {"this_property": ["r²SCAN single point (10 atoms, 32 k-points): 5 s on 4 vCPUs (AMD EPYC).", "r²SCAN single point (10 atoms, 270 k-points): 7 s on 16 vCPUs (AMD EPYC).", "r²SCAN single point with band energies, 3 runs (10 atoms, 140 k-points): from 8 s (bands at 15 k-points) to 30 s (bands at 201 k-points) on 16 vCPUs (Intel Xeon), summing to 51 s.", "r²SCAN single point with band energies (10 atoms, 140 k-points, bands at 9 k-points): 13 s on 4 vCPUs (AMD EPYC).", "r²SCAN+SOC single point with band energies, 4 runs (10 atoms, 144 k-points): from 25 s (bands at 39 k-points) to 1.7 min (bands at 256 k-points) on 16 vCPUs, summing to 4.0 min.", "r²SCAN+SOC single point with band energies, 3 runs (10 atoms, 144 k-points, bands at 233 k-points): 2.1 to 5.8 min each on 16 vCPUs (Intel Xeon), summing to 11 min.", "BoltzTraP2, band interpolation and Boltzmann transport, 4 runs (10 atoms, 9 bands): from 22 s to 57 s (both of those: 1,175 irreducible k-points) on 4 vCPUs (Intel Xeon), summing to 2.8 min.", "BoltzTraP2, band interpolation and search for valleys (10 atoms, 9 bands, 482 irreducible k-points): 15 s on 4 vCPUs (Intel Xeon).", "Together these used 4.4 vCPU-hours."]}}